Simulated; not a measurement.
{"formula": "Li2UBr6", "space_group": "P-31c", "property": "dielectric response", "method": {"name": "r²SCAN+rVV10 finite displacements for the vibrations and the Born charges, by forces and Berry phases, and PBEsol+U (U = 4 eV on uranium) perturbation theory for the electronic permittivity, at 0 K, in its magnetic order and averaged over that order's domains", "program": "dft", "known_error": "In our tests on magnetic insulators, nearly all with a U, PBEsol's electronic permittivity on its own structures was typically 17% above the measured one (17 crystals, whose mean errors ran from 5 to 40%), and in CrN, where it stood in as it does here, both permittivities were about 35% above those of one measured film, but no tested crystal was made of layers or chains."}, "notes": ["The indices and the reflectance, at normal incidence, hold well below the gap and above the vibrations, and the polarisability is by Clausius and Mossotti's relation. A single permittivity is a mean over directions, and the single index and the reflectance follow from the mean electronic permittivity. The principal indices are listed lowest first, and the birefringence is their spread.", "Tensors have x along a and y in the plane of a and b, and a Born tensor is that of the atom at its site's listed position, with a row for each direction of the field. An element's sites are numbered in the structure's order.", "The listed frequencies are harmonic, at Γ and transverse, with each degenerate set given once. Stability away from Γ wasn't calculated.", "The values leave out spin–orbit coupling.", "The remaining notes are on the crystal's structure and ground state.", "A partly filled 5f shell has several states in r²SCAN, and a calculation can end in one that is up to 0.1 eV per atom above the lowest, with another gap and another ranking of the magnetic orders.", "The ground state's moments on uranium are the spins alone, without the orbital moments that spin–orbit coupling brings. The real moments on uranium, and their order, may be quite different, or they may vanish.", "r²SCAN puts the filled 5f levels of uranium too high and the empty ones too low, so the real gap may be much wider than r²SCAN's, as it was by 1.5 to 2 eV in our tests of three dioxides.", "r²SCAN+rVV10 can choose the wrong magnetic order, or give one to a crystal that really has none."], "caution": "Some of these results are doubtful; see the notes after them.", "values": {"static_permittivity": 7.35, "electronic_permittivity": 3.71, "ionic_permittivity": 3.63, "refractive_index": 1.93, "principal_refractive_indices": [1.847, 1.966, 1.966], "birefringence": 0.119, "reflectance_below_the_gap": 0.1, "electronic_polarisability_Å3_per_formula_unit": 29.0, "static_permittivity_tensor": [[8.94, 0, 0], [0, 8.94, 0], [0, 0, 4.17]], "electronic_permittivity_tensor": [[3.87, 0, 0], [0, 3.87, 0], [0, 0, 3.41]], "born_charges_e": [{"site": "Li1", "mean": 1.15, "tensor": [[1.38, 0, 0], [0, 1.38, 0], [0, 0, 0.67]]}, {"site": "Li2", "mean": 1.14, "tensor": [[1.36, 0, 0], [0, 1.36, 0], [0, 0, 0.68]]}, {"site": "U", "mean": 4.02, "tensor": [[4.47, 0, 0], [0, 4.47, 0], [0, 0, 3.14]]}, {"site": "Br", "mean": -1.05, "tensor": [[-1.68, 0.03, 0.47], [-0.01, -0.73, -0.03], [0.47, -0.01, -0.75]]}], "infrared_active_frequencies_cm-1": [56, 61, 66, 68, 83, 95, 140, 149, 172, 176, 217, 235, 252], "permittivity_that_each_adds": [0.02, 0.03, 0.0, 0.13, 0.57, 0.02, 0.0, 0.0, 0.0, 1.92, 0.72, 0.0, 0.23], "other_optical_frequencies_cm-1": [19, 38, 57, 63, 69, 72, 82, 93, 95, 97, 99, 105, 138, 149, 172, 176, 183, 185, 216, 236, 278], "highest_polar_longitudinal_frequency_cm-1": 277}, "structure": {"cell": {"a": 6.85, "c": 12.575}, "sites": [["Li", "2a", 0, 0, 0.25], ["Li", "2c", "1/3", "2/3", 0.25], ["U", "2d", "2/3", "1/3", 0.25], ["Br", "12i", 0.0046, 0.3332, 0.127]], "relaxed_in": "r²SCAN+rVV10", "starting_structure": "a calculated one from the Open Quantum Materials Database"}, "ground_state": {"method": "r²SCAN+rVV10", "program": "dft", "energy_above_hull_meV_per_atom": 0, "magnetic_order": "ferromagnetic", "kind_of_order_is_decided_in_this_method": false}, "notes_on_the_results": {"notes": ["Perturbation theory here doesn't take r²SCAN with spin, so the electronic permittivity is PBEsol+U's, on the same structure. HSE06 gave no electronic permittivity. The hybrid's run starts from a semilocal one with whole bands filled, and that did not reach self-consistency, as can happen where it has no gap. So PBEsol stood in for HSE06, with a U of 4 eV on uranium. In our tests PBEsol+U's value was 8 to 34% above HSE06's in seven magnets, and 81% in one with a narrow gap, so it doesn't compare well with another crystal's in HSE06.", "Of the 3.63 that the ions add to the mean permittivity, 1.92 comes from the vibration at 176 cm⁻¹ (kinetic energy 59% Br, 25% U and 16% Li), 0.72 from that at 217 cm⁻¹ (82% Li) and 0.57 from that at 83 cm⁻¹ (68% Br and 32% U). The lowest vibration that adds 0.1 or more is at 68 cm⁻¹ (99% Br), and adds 0.13. The polar vibrations' mean frequency, weighted by what each adds and taken over inverse squares, is 136 cm⁻¹. That leaves out those under 68 cm⁻¹, which together add only 0.04.", "The lowest optical vibration's kinetic energy is 63% Br and 35% U, and the highest one's 63% Li, 23% Br and 14% U.", "The lowest frequency is too near zero to tell whether the crystal would distort, since for such a vibration a real one under 20 cm⁻¹ can't be told from an imaginary one.", "With so narrow a gap the electronic permittivity can be far off.", "Whether it has a gap depends on its magnetic state, since it is a metal in at least one other that was tried.", "The structure's symmetry forbids piezoelectricity.", "A comparison in PBEsol, with a U of 4 eV on uranium, without dispersion forces, on the crystal relaxed again, gave no result. The electrons, or their response, did not reach self-consistency. That relaxation, and any run in PBEsol with phonons or Berry phases, count in this record's times, but not in its values.", "The remaining notes are on the crystal's structure and ground state.", "The magnetic order is undecided, since the lowest states are too close to rank with confidence.", "A distortion to a lower symmetry strains the crystal by up to 0.5% and shifts atoms by up to 0.01 Å, which is averaged out in the structure that is given.", "The bands are those of the cell of 36 atoms that gives the energy. It is made of copies or near copies of a smaller one, of 18 atoms, but a fresh run in that ended 4.2 meV per atom higher, with a gap of 0.96 eV on its own k-mesh. Such a difference can come from another state of the electrons, from a slight distortion that is lost, or from the k-mesh.", "A further start on the same structure and k-points, with the DFT code's light search for a lower state, ended 1.8 meV per atom higher. That search tries few states, and is no full test of this one's stability, so there may be a lower one, with other bands.", "No gap with spin–orbit coupling is given, since the r²SCAN+rVV10 runs with it weren't set up from these bands."]}, "run_times": {"this_property": ["r²SCAN+rVV10 finite-difference Γ-point phonons with their ground state (18 atoms, 48 k-points, spin-polarised): 3.7 h on 16 vCPUs (Intel Xeon).", "r²SCAN+rVV10 single point with Berry-phase polarisation, 31 runs (18 atoms, 108 k-points, spin-polarised): 2.9 to 16 min each on 16 vCPUs, summing to 4.7 h.", "HSE06 single point (18 atoms, 16 k-points, spin-polarised): 9.9 min on 16 vCPUs (Intel Xeon).", "HSE06 DFPT permittivity and Born charges with their ground state, stopped by an error (18 atoms, 16 k-points, spin-polarised): 13 min on 32 vCPUs (Intel Xeon).", "HSE06 DFPT permittivity and Born charges with their ground state, with its SCF unconverged (18 atoms, 16 k-points, spin-polarised): 3.3 min on 32 vCPUs (Intel Xeon).", "PBEsol+U single point, 2 runs (36 atoms, 8 k-points, spin-polarised): 71 s to 2.7 min each on 4 vCPUs (AMD EPYC).", "PBEsol+U single point, 3 runs (spin-polarised): from 22 s (18 atoms, 75 k-points) to 76 s (36 atoms, 54 k-points) on 16 vCPUs, summing to 2.1 min.", "PBEsol+U search for the lowest filling of the orbitals (36 atoms, 4 k-points, spin-polarised, light settings): 14 min on 4 vCPUs (AMD EPYC).", "PBEsol+U single point with band energies, 4 runs (18 atoms, 75 k-points, spin-polarised): from 22 s (bands at 13 k-points) to 43 s (bands at 57 k-points) on 16 vCPUs, summing to 2.1 min.", "PBEsol+U DFPT permittivity and Born charges with their ground state (18 atoms, 32 k-points, 32-point k-mesh for the field's response in a reduced basis, spin-polarised): 2.7 min on 16 vCPUs (Intel Xeon).", "PBEsol+U relaxation, 2 runs (36 atoms, spin-polarised): 3.1 min (54 k-points, 2 steps) and 4.6 min (8 k-points, 11 steps) on 16 vCPUs (AMD EPYC).", "PBEsol+U DFPT Γ-point phonons, permittivity and Born charges with their ground state, with its SCF unconverged, 2 runs (18 atoms, 32 k-points, spin-polarised): 43 to 45 min each on 16 vCPUs (Intel Xeon).", "Together these used 173 vCPU-hours."]}}